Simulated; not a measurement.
{"step": "Co(tmeda)Cl2* → Co(CH3N(CH2)CH2CH2N(CH3)CH3)Cl2* + H*", "covered_by": "N(CH3)2*, 4 in the cell, or 2.6 a nm²", "abbreviations": {"tmeda": "tetramethylethylenediamine, C6H16N2"}, "face": "CoSi(100)", "about": "Part of a network of reactions for the thermal atomic layer deposition of CoSi on itself. The slab was cut from the crystal at rev-vdW-DF2's lattice (a = 4.419 Å), and is 7.5 Å thick, with its lowest 50% of atoms held and Co and Si outermost. In rev-vdW-DF2 it had the lowest surface energy, by only 1 to 3%, of 29 endings of 6 low-index faces that aren't polar, each in its smallest cell, at chemical potentials midway between those of the film's equilibria with its two neighbouring solids. In rev-vdW-DF2's tests of this slab with Cl, CO and an adatom, a finer k-mesh than the energies' moved an energy of adsorption by up to 0.008 eV (0.5%), a wider cell (where the site was the same) by 0.005 eV (0.3%), and more held layers by 0.01 eV (0.7%), where the percentages are of those energies' mean size. The clean slab has no moment in rev-vdW-DF2, but r²SCAN+rVV10 has a magnetic state that is 20 meV an atom lower, which isn't used.", "method": "Plane-wave PAW DFT in our DFT code. rev-vdW-DF2 made the structures and vibrations, from starts that learned potentials proposed, and r²SCAN+rVV10, optB88-vdW and RPBE are single points on those structures. optB88-vdW is close kin to rev-vdW-DF2, so their agreement shows little. RPBE has no dispersion, so it binds large fragments too weakly, to the slab and to each other. A star marks what is adsorbed. Energies are electronic, with no zero-point energy unless they say so. PET-MAD ran with D3 dispersion. The slab is Co64Si64, with its lowest 64 atoms held, in a cell of 1.56 nm² by 25 Å, with a dipole correction. Its k-mesh is 2×2 shifted for structures and 2×2 shifted for energies, which are extrapolated from a Gaussian smearing of 0.2 eV. Each energy had a search for lower electronic states. rev-vdW-DF2's also tested for a magnet, and the other methods have spin only where it found one. In a bond or a structure the slab's atoms are marked (s) and the layer's (l), and z is from the slab's highest atom under the layer alone. Atoms count as bonded within 1.22 times the sum of their covalent radii plus 0.1 Å, and hollows of different stacking aren't told apart. Wavenumbers are with the slab held still, so by the reduced mass the stretch of a bond to one of its atoms is too low, by up to about half where that atom is much the lighter. The layer is held still too, so the stretch of a heavy atom's bond to one of its light atoms can be several times too low. The layer's copies are spectators, and whatever the equation names is added to them. Every structure has that same count, which stay whole on the slab but are arranged anew, and its energy is taken against the layer alone, as its own search arranged it, which needn't be the lowest way. What is added can squeeze the spectators into the rest of a small cell, which can cost more than on a wide face at this coverage. Only a metal atom that is added, bare or in a complex, may bond to spectators, and not if one of its ligands is their like. Any other bond to one counts as another species, and so as another step. Whether such a layer would form, or last at a process's temperature, isn't tested here. Each reactant and product is at its lowest found, in a cell of its own with the whole layer. But Co(tmeda)Cl2* was sought by landing the free molecule, so a lower form may lie behind a barrier. A path may pass through such a form, and the values still count from the given one.", "the_layer_alone_in_rev-vdW-DF2": {"copies_by_their_bonds": {"N to 1 Co and 1 Si": 4}}, "search": "The learned potential PET-MAD began 18 scans and 40 guesses with the bonds half made, tried tops in 64 further arrangements of the spectators, and refined the lowest. A further search put DFT's top on the clean face among the spectators. Another search began from a low pose of Co(tmeda)Cl2* that DFT had relaxed. DFT tried only the lowest few paths, and a lower one may exist. Moves between sites, of the spectators too, are taken to be faster than the step.", "known_errors": ["Against 15 barriers of small molecules on Ru, Rh, Ir and NiAl, derived from measurements (three are those of functionals that match molecular beams, one of them RPBE), the mean absolute error was 0.41 eV (46% of the mean size) in rev-vdW-DF2, 0.50 (55%) in r²SCAN+rVV10, 0.35 (39%) in optB88-vdW and 0.16 (18%) in RPBE. On average rev-vdW-DF2 put the 7 from the gas 0.56 eV (77%) too low, the 5 splittings on the surface 0.29 eV (31%) too low and the 3 recombinations 0.28 eV (22%) too high. In rev-vdW-DF2, 29 differences between them of over 0.2 eV (0.87 on average) were 58% off, and 86% had the right sign. So rev-vdW-DF2 missed our pass mark (0.2 eV and 25%, with differences under 50% off and 85% right in sign). RPBE met it. Trends between faces are barely tested. No measured case had a halogen, a precursor or a large ligand, or was on Mo or a silicide.", "In all 26 whole reactions that were checked against tabulated enthalpies (of metal halides, carbonyls and RuO₄), all four methods put the way from the gaseous precursor to the film too far uphill, by a mean 1.6 to 1.9 eV a molecule (47% to 57% of the mean size). Their spread doesn't show this error, and how it's shared among the steps is unknown.", "That check is of clean faces. Among spectators only two values were checked, water's binding among O on Ru and CO's barrier to burning among O on Rh (with 0.44 of a layer, against the measured 0.5), and the mean absolute error was 0.18 eV (20% of the mean size) in rev-vdW-DF2, 0.33 (37%) in r²SCAN+rVV10, 0.18 (21%) in optB88-vdW and 0.27 (30%) in RPBE. These are too few for a pass.", "A lower arrangement may exist. A fragment that is no step's reactant has seldom had such a start.", "Of 161 random states and tops on covered faces, a search twice as long from another seed found one lower by over 0.1 eV for 29 (18%), by 1.12 eV at most, and only a higher one for 25. It found one for 1 of the 2 that had none.", "In 14 random cases with no spin in the narrower cells, VASP's r²SCAN+rVV10 gave the saddles' heights over their two ends within 0.008 eV of this program's on average (1.0% of their mean size), and 0.04 eV at worst."], "outcome": "The top is a saddle that was converged on DFT's forces, with a negative curvature along its mode. DFT relaxations from its two sides gave the structures before and after it. Those could stop at 0.05 eV/Å, so either may be a shelf and no true minimum.", "top_above_the_reactants_eV": {"covered": {"rev-vdW-DF2": 1.71, "r²SCAN+rVV10": 1.79, "optB88-vdW": 1.83, "RPBE": 1.74, "range": "0.12 eV, 7% of their mean size (0.12 eV without RPBE)"}, "clean": {"rev-vdW-DF2": 1.22, "r²SCAN+rVV10": 1.28, "optB88-vdW": 1.27, "RPBE": 1.11}}, "top_above_the_free_molecule_eV": {"covered": {"rev-vdW-DF2": -1.19, "optB88-vdW": -1.1, "RPBE": 2.25, "range": "3.44 eV, 227% of their mean size (0.09 eV without RPBE)", "signs": "differ, but only by RPBE's"}, "clean": {"rev-vdW-DF2": -2.5, "optB88-vdW": -2.39, "RPBE": -0.03}}, "rise_of_the_top_from_the_clean_face_eV": {"rev-vdW-DF2": 1.31, "r²SCAN+rVV10": 1.31, "optB88-vdW": 1.29, "RPBE": 2.29, "range": "1.00 eV, 65% of their mean size (0.02 eV without RPBE)", "signs": "agree"}, "rates": {"about": "By transition-state theory, at kT/h over the highest in free energy of the top and the two sides, with no tunnelling, diffusion or count of equivalent paths. Where two fragments meet, a constant is per site, and is to be multiplied by both coverages. The adsorbate's atoms vibrate harmonically on a rigid slab, with imaginary modes and those under 50 cm⁻¹ raised to that, which understates the entropy of what is loosely bound. They leave out the layer's own vibrations and the entropy of its arrangements. The products apart have no energy here, so no rise to them is counted.", "°C": [200, 300, 400], "forward": {"rev-vdW-DF2_zero_point_change_to_the_top_eV": -0.19, "rev-vdW-DF2_prefactor_over_the_top_at_300_°C_per_s": "9.4e+12", "log10_rate_constant_per_s": {"rev-vdW-DF2": [-3.3, -0.4, 1.7], "r²SCAN+rVV10": [-4.2, -1.1, 1.0], "optB88-vdW": [-4.6, -1.4, 0.8], "RPBE": [-3.6, -0.6, 1.5], "range": [1.3, 1.0, 0.9], "range_without_RPBE": [1.3, 1.0, 0.9]}}, "from_the_gas": {"about": "Of an ideal gas that is trapped at every collision, and then either leaves or takes this step, on 15 sites a nm². It assumes a free way to where the path begins, which may be a ready hole in the layer, so the real chance may be orders of magnitude lower.", "collisions_per_site_and_s_at_10_Pa": [5100.0, 4700.0, 4300.0], "log10_chance_per_collision_if_the_way_in_is_free": {"rev-vdW-DF2": [0.0, 0.0, 0.0], "optB88-vdW": [0.0, 0.0, 0.0], "RPBE": [-31.0, -26.9, -24.0], "range": [31.0, 26.9, 24.0], "range_without_RPBE": [0.0, 0.0, 0.0]}}}, "in_rev-vdW-DF2": {"apart": {"Co(tmeda)Cl2*": "Co to 2 Co and 2 Si; N to 1 Co; Cl to 1 Co (×2)"}, "along_the_path": {"before": {"eV_against_the_top_on_the_structures_mesh": -1.72, "parting_C7–H9_Å": 1.09, "bonded": "Co to 2 Co and 2 Si; N to 1 Co; Cl to 1 Co (×2)"}, "top": {"eV_against_the_top_on_the_structures_mesh": 0.0, "parting_C7–H9_Å": 1.47, "bonded": "Co to 3 Co and 2 Si; N to 1 Co; C to 1 Co; H to 2 Co; Cl to 1 Co (×2)"}, "after": {"eV_against_the_top_on_the_structures_mesh": -0.34, "parting_C7–H9_Å": 2.39, "bonded": "Co to 2 Co and 2 Si; N to 1 Co; C to 1 Co and 1 Si; H to 2 Co and 1 Si; Cl to 1 Co (×2)"}}, "at_the_top": {"bonds_to_the_slab_Å": {"Co1–Si(s)": [2.28, 2.35], "Co1–Co(s)": [2.61, 2.76, 2.8], "N6–Co(s)": [2.05], "C7–Co(s)": [2.09], "H9–Co(s)": [1.69, 1.7], "Cl26–Co(s)": [2.35], "Cl27–Co(s)": [2.24]}, "own_bonds_Å": {"C2–N6": 1.47, "N6–C7": 1.41, "N6–C11": 1.49, "C11–C14": 1.52, "Co1–N17": 2.25, "C14–N17": 1.47, "N17–C18": 1.48, "N17–C22": 1.48, "Co1–Cl26": 2.37, "Co1–Cl27": 2.39}, "bader_charge_e": -0.74, "bader_charges_e": {"Co1": 0.32, "C2": 0.3, "N6": -1.0, "C7": 0.23, "C11": 0.28, "C14": 0.3, "N17": -0.93, "C18": 0.29, "C22": 0.3, "Cl26": -0.57, "Cl27": -0.58}, "work_function_eV": {"the_layer_alone": 3.68, "with_it": 3.2}, "moment_of_the_cell_μB": 1.48, "wavenumbers_cm-1": "469i 72 82 86 121 132 135 141 151 159 163 172 176 192 207 209 233 241 249 263 290 323 343 362 383 460 478 496 517 533 579 779 830 869 893 989 999 1017 1018 1063 1069 1078 1094 1115 1143 1162 1215 1238 1246 1257 1309 1317 1341 1380 1389 1403 1410 1422 1426 1433 1436 1439 1446 1449 1461 1470 2817 2865 2881 2898 2910 2926 2964 2973 3003 3012 3013 3062 3065 3069 3118", "to_the_nearest_spectators_Å": ["H5–H(l) 1.82", "H8–H(l) 2.22", "Cl26–H(l) 2.74"], "structure_Å": "Co1 0.00 0.00 1.25; C2 0.26 -5.41 2.88; H3 0.69 -5.57 3.89; H4 0.40 -6.31 2.26; H5 -0.81 -5.22 2.97; N6 0.89 -4.24 2.25; C7 2.25 -4.42 1.91; H8 2.93 -3.64 2.25; H9 2.72 -4.30 0.53; H10 2.63 -5.43 2.11; C11 0.53 -2.99 2.98; H12 0.32 -3.28 4.02; H13 -0.41 -2.61 2.55; C14 1.62 -1.94 2.94; H15 2.14 -1.94 1.97; H16 2.38 -2.15 3.73; N17 1.13 -0.56 3.12; C18 2.32 0.30 3.28; H19 2.90 -0.02 4.17; H20 1.99 1.34 3.41; H21 2.96 0.24 2.39; C22 0.32 -0.43 4.35; H23 0.92 -0.72 5.23; H24 0.00 0.61 4.45; H25 -0.57 -1.06 4.29; Cl26 -0.09 2.20 2.12; Cl27 -2.00 -0.92 2.17; Co(s) 0.24 -1.62 -0.97; Si(s) -0.84 0.63 -0.85; Si(s) 1.85 -0.01 -0.08; Co(s) 0.74 2.13 -0.08; Co(s) -2.26 -1.01 -0.05; Co(s) 1.06 -4.23 0.20; Co(s) 3.41 -4.66 -0.98; H(l) -2.44 -5.99 3.16; H(l) 4.85 -4.33 3.15; H(l) 2.51 2.93 1.66"}}, "notes": ["In RPBE the reactant lies above the free molecule at this structure, so barriers and rates from that state mean little there."], "doubts": ["The barrier to getting through the layer from the gas has no estimate here, and may be what limits this step.", "Some of these results are doubtful; see the notes after them."], "notes_on_the_results": {"doubts": ["Co(tmeda)Cl2* has a moment, but r²SCAN+rVV10 would make the whole slab a magnet. So that method ran without spin, and its energy includes rev-vdW-DF2's change with spin, of -0.10 eV.", "In rev-vdW-DF2 1 of 7 starts of Co(tmeda)Cl2* didn't stay as they were. The lowest of those became Co(tmeda)Cl* + Cl*, 0.35 eV above the given state, which may be short-lived.", "Co(tmeda)Cl2* on the clean face has a moment, but r²SCAN+rVV10 would make the whole slab a magnet. So that method ran without spin, and its energy includes rev-vdW-DF2's change with spin, of -0.00 eV.", "The top has a moment, but r²SCAN+rVV10 would make the whole slab a magnet. So that method ran without spin, and its energy includes rev-vdW-DF2's change with spin, of -0.09 eV."]}, "run_times": ["a search for a fragment's layers with the learned potential PET-MAD (218 atoms): 4,322 s on 16 vCPUs (AMD EPYC).", "anneals by molecular dynamics, and relaxations with a learned potential, and not DFT (164 atoms): 59 s on one shared H100.", "relaxations with a learned potential, and not DFT (164 atoms): 1 s on one shared H100.", "rev-vdW-DF2 relaxation of a slab in our DFT code, 4 runs (164 atoms): 173 to 251 s each on 16 vCPUs (Intel Xeon).", "rev-vdW-DF2 single point on a slab in our DFT code, with a search for lower electronic states, 4 runs (164 to 191 atoms): 67 to 3,981 s each on 16 vCPUs (AMD EPYC, AMD EPYC 9755, Intel Xeon).", "a search for a fragment's poses with the learned potential PET-MAD (155 atoms): 836 s on 16 vCPUs (AMD EPYC).", "a search for a step's saddles with the learned potential PET-MAD, 4 runs (155 to 191 atoms): 1,069 to 5,386 s each on 16 vCPUs (AMD EPYC, Intel Xeon).", "a search for a fragment's poses among spectators with the learned potential PET-MAD (191 atoms): 2,241 s on 16 vCPUs (Intel Xeon).", "rev-vdW-DF2 search for a saddle and its ends in our DFT code, with the learned potential PET-MAD choosing the steps, 4 runs (191 atoms): 762 to 12,736 s each on 16 vCPUs (AMD EPYC, AMD EPYC 9755, Intel Xeon).", "r²SCAN+rVV10 single point on a slab in our DFT code, with a search for lower electronic states, 2 runs (164 to 191 atoms): 449 to 585 s each on 16 vCPUs (AMD EPYC 9755, Intel Xeon).", "optB88-vdW single point on a slab in our DFT code, with a search for lower electronic states, 2 runs (164 to 191 atoms): 109 to 2,093 s each on 16 vCPUs (AMD EPYC 9755, Intel Xeon).", "RPBE single point on a slab in our DFT code, with a search for lower electronic states, 2 runs (164 to 191 atoms): 49 to 1,414 s each on 16 vCPUs (AMD EPYC, AMD EPYC 9755).", "rev-vdW-DF2 force constants of an adsorbate by finite differences in our DFT code, 5 runs (191 atoms): 2,379 to 5,145 s each on 16 vCPUs (AMD EPYC 9755, Intel Xeon 6975P-C)."]}